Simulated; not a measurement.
{"formula": "Eu3Al2Ge4", "space_group": "C2/m", "property": "magnetic ordering temperature, exchange couplings and magnons", "method": {"name": "r²SCAN+U (U = 5.4 eV on Eu) linear response, with a classical Monte Carlo", "program": "The DFT code and UppASD 6.0.2"}, "notes": ["These values belong to the calculated collinear order, which may well not be the real one, and another order would have others.", "The spins are turned slightly, with all the electrons free to relax, and the energy is mapped on E = −Σ J e·e over pairs of unit vectors, so a positive J favours parallel spins.", "The model leaves out anisotropy, which can hold a collinear order against a small gain.", "The Curie–Weiss temperature is much rougher than an ordering temperature, and can have the wrong sign where couplings compete.", "A coupling's neighbours are the number of such pairs that an atom of its first site has, on average.", "An element's sites are numbered as they come in the structure.", "The remaining notes are on the crystal's structure and ground state.", "r²SCAN puts Eu's filled 4f levels too high, which narrows the gap of a compound of divalent Eu or closes it, and its volume can be 5% too small.", "r²SCAN can choose the wrong magnetic order in a metal."], "caution": "Some of these results are doubtful; see the notes after them.", "values": {"curie_temperature_K": null, "mean_field_temperature_K": null, "curie_weiss_temperature_K": 1.8, "model_keeps_the_order": false, "magnon_bandwidth_meV": null, "mean_spins_with_what_they_induce_μB": {"Eu1": 7.01, "Eu2": 7.03}, "chief_couplings": [{"pair": "Eu2–Eu2", "distance_Å": 3.36, "neighbours": 1, "J_meV": 6.32}, {"pair": "Eu2–Eu2", "distance_Å": 4.17, "neighbours": 2, "J_meV": 0.29}, {"pair": "Eu2–Eu2", "distance_Å": 5.35, "neighbours": 2, "J_meV": 0.96}, {"pair": "Eu2–Eu2", "distance_Å": 5.73, "neighbours": 2, "J_meV": -0.88}, {"pair": "Eu1–Eu2", "distance_Å": 4.02, "neighbours": 4, "J_meV": 0.47}, {"pair": "Eu1–Eu2", "distance_Å": 4.56, "neighbours": 2, "J_meV": -0.59}, {"pair": "Eu1–Eu1", "distance_Å": 4.17, "neighbours": 2, "J_meV": 0.81}, {"pair": "Eu1–Eu1", "distance_Å": 8.71, "neighbours": 4, "J_meV": -0.75}]}, "structure": {"cell": {"a": 12.123, "b": 4.167, "c": 8.741, "beta": 110.97}, "sites": [["Eu", "2a", 0, 0, 0], ["Eu", "4i", 0.3921, 0, 0.3142], ["Al", "4i", 0.2984, 0, 0.6508], ["Ge", "4i", 0.1008, 0, 0.3905], ["Ge", "4i", 0.2881, 0, 0.9447]], "relaxed_in": "r²SCAN", "starting_structure": "a calculated one from the Open Quantum Materials Database"}, "ground_state": {"method": "r²SCAN", "program": "dft", "energy_above_hull_meV_per_atom": 5, "magnetic_order": "ferromagnetic"}, "notes_on_the_results": {"notes": ["Europium's couplings are weak, so they can be sensitive to the PAW data, to the U, and to the orbitals on which that acts, which here are orthogonalised pseudo-atomic ones.", "In this calculation it is a metal.", "All of one atom's couplings add up to: Eu1 −6.54, Eu2 +3.94 meV. The model fades them out between 12 and 24 Å, and each sum is of the faded ones, though the chief couplings are given whole. Couplings that aren't listed change these sums markedly.", "Cooled in UppASD, the model ends in another collinear order, 7.0 meV per spin below this order. That gain is 96.9% of the cooled state's energy. In that state the Eu2–Eu2 pairs at 5.73 Å that are parallel in this order have a mean cosine of −1.00, and the Eu1–Eu1 pairs at 8.71 Å that are parallel in this order have a mean cosine of −1.00.", "In a classical Monte Carlo (UppASD) the cooled state orders at 44 K, against 58 K in mean field. Since that state isn't the collinear order that was calculated, neither of its temperatures is given as a value. Couplings from small turns may not hold so far from the calculated order, so they suggest only that turning some spins would lower it.", "The response is on a k-mesh of 480 points, with a smearing of 0.1 eV.", "A metal's distant couplings converge slowly. In our test on 142 metals of up to 16 atoms, by the force theorem, a k-mesh 1.5 times as fine, with the couplings faded out by 36 Å, changed the mean-field temperature by a median 1%. It changed those stiffnesses and magnon speeds that we would give as values by a median 3%, and one in ten by over 14%, and it reversed the order's stability against small turns in 9 of the metals."]}, "run_times": {"this_property": ["r²SCAN+U single point (9 atoms, 81 k-points, spin-polarised, light settings): 17 s on 4 vCPUs (AMD EPYC).", "r²SCAN+U single point with exchange couplings (9 atoms, 480 k-points, spin-polarised): 33 min on 16 vCPUs (Intel Xeon).", "UppASD, classical Heisenberg Monte Carlo temperature scan with the model's ground state (3 spins and 1,244 couplings per cell, supercells of some thousands of spins): 6.2 min on 2 vCPUs (AMD EPYC).", "Together these used 8.9 vCPU-hours."]}}